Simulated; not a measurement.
{"property": "XPS core-level shifts at a defect", "host": "bixbyite Sc₂O₃", "formula": "Sc2O3", "space_group": "Ia-3", "defect": "F on a site of O next to Zr on a site of Sc", "symbol": "F_O–Zr_Sc(-2)", "charge": -2, "series": ["Core-level shifts of F in bixbyite Sc₂O₃", "Core-level shifts of the host's atoms around a guest on a site of O next to Zr on a site of Sc in bixbyite Sc₂O₃"], "method": "Every value is calculated by DFT, and not measured, in the plane-wave PAW program VASP 6.6.1. The cell has 160 sites, on a lattice from r²SCAN in our DFT code, with one mean-value k-point, a cutoff of 410 eV and the PAW files F, O, Sc_sv and Zr_sv. The start is the lowest state of this charge in an earlier search of many sites, shapes and spins, in r²SCAN and HSE06. Its relaxation is in the meta-GGA r²SCAN, as a closed shell. That state's bonds, charges and core levels are used to choose at most three atoms, within 5.5 Å of the defect. On that structure, r²SCAN, the screened hybrid HSE06 and the GGA PBEsol give each one's binding energy as the difference of two total energies (ΔSCF), without and with a whole core hole. Its electron leaves the cell, the valence electrons relax, and the atoms and the other core electrons are held. The hole has no spin, and there is no spin–orbit coupling. Such an energy holds a constant of the PAW file, so only its shift is given, from a reference in the same supercell. Our own code aligns each cell with the perfect one by its far atoms' core levels, and takes out the potential of a charged defect's images, as Kumagai and Oba's point charges (Phys. Rev. B 89, 195205) in the crystal's calculated static permittivity. Bader charges are from critic2, with the smooth valence density summed in the whole density's basins, so they can differ from all-electron ones. The warm-ups start from neutral atoms' density, which in a charged cell draws a harmless warning from VASP's mixer (BRMIX).", "definitions": "A positive shift is to a higher binding energy. It's that between two peaks of one sample, with one Fermi level, in the limit of few defects. A defect that moves the Fermi level also moves all the peaks together, which isn't counted. A charged defect's own potential is counted, with no screening by free carriers or by a nearby defect of the other sign. The initial-state part is from the Kohn–Sham core level in the ground state, and the screening part is the rest, which is negative where the electrons screen the hole better than at the reference. The final state is the one that an SCF with a closed shell reached, and there are no satellites, widths or intensities. Few atoms lie beside a dilute defect, so a shift doesn't show that its peak could be seen. A small v is a vacancy.", "lab_check": "This method missed its lab check, whose mark was a mean miss of 25%. On 36 shifts of a host's atom with one or two known bonds changed, r²SCAN's mean miss was 0.63 eV, or 56% of the measured shifts' mean size (59% in HSE06 and 52% in PBEsol). Of the 34 that were measured at 0.3 eV or more, it gave 33 the right sign and 1 almost no shift, but it gave the smaller shift of Si–H in silicon the wrong sign. All are lines of O, C, Si, Ge or As, so no metal's line was checked, and none was measured at a lone defect in a bulk crystal. They are of the same bond at a surface, at an interface or in a film, where its strain, screening and charge differ. Our shift was too large in 13 of the 14 where our defect was charged (mostly O–H), and too small in 15 of the 22 where it was neutral. On 6 shifts between two forms of a guest, mostly in heavily doped or implanted samples, r²SCAN's mean miss was 2.55 eV (89%), with every sign right. Most of that miss is from two shifts in SiO₂ between forms of opposite charge, which it made about 2.5 times too large.", "known_error": "In our tests in r²SCAN, a cell about twice as large moved 35 shifts at 16 charged defects by a mean 0.02 eV (1.5% of their mean size) and at most 0.08, and 12 shifts at 6 neutral ones by a mean 0.04 eV (6%) and at most 0.15, at a deep defect in silicon. A cutoff of 600 eV with harder PAW files for the light elements moved 20 shifts by a mean 0.01 eV (0.7%). Like atoms' core levels in the perfect cells differ by up to 0.04 eV, and mostly by under 0.01, so a shift of under 0.1 eV means little. Searching 61 defects again, with three times the random moves, found a lower state at 7 of their 183 stable charges (4%).", "lines": [{"line": "F 1s", "atom": "F1", "which": "the defect's own F", "neighbours_in_r²SCAN": "3 Sc at 2.15 to 2.28 Å, 1 Zr at 2.62 Å and 4 O at 2.68 to 2.77 Å", "against": "the line of F_O(+1) in the same crystal", "shift_eV": {"r²SCAN": -1.33, "HSE06": -1.41, "PBEsol": -1.28}, "agreement_between_methods": "The three methods agree on the sign. They span 0.13 eV, or 10% of their mean size.", "parts_in_r²SCAN_eV": {"initial_state": -1.08, "screening": -0.25}, "alignment_and_images_included_in_r²SCAN_eV": -0.46, "reference_sites_in_r²SCAN": [{"neighbours": "4 Sc at 2.18 to 2.31 Å and 5 O at 2.69 to 2.75 Å", "Bader_charge_e": -0.84}]}, {"line": "Zr 3d", "atom": "Zr2", "which": "the defect's own Zr", "neighbours_in_r²SCAN": "5 O at 2.06 to 2.25 Å and 1 F at 2.62 Å", "against": "the line of Zr_Sc(+1) in the same crystal", "no_value": {"r²SCAN": "With the core hole, the electrons didn't pass our tests of convergence."}}, {"line": "O 1s", "atom": "O5", "which": "the O whose bonds the defect changes most, or one of several such, which is on or near a site of its own, 2.1 Å from the nearest part of the defect", "neighbours_in_r²SCAN": "3 Sc at 2.05 to 2.21 Å and 1 Zr at 2.06 Å", "against": "the line of O in the perfect crystal", "shift_eV": {"r²SCAN": -0.31, "HSE06": -0.36, "PBEsol": -0.23}, "agreement_between_methods": "The three methods agree on the sign. They span 0.13 eV, or 43% of their mean size.", "parts_in_r²SCAN_eV": {"initial_state": -0.22, "screening": -0.09}, "alignment_and_images_included_in_r²SCAN_eV": -0.24, "reference_sites_in_r²SCAN": [{"neighbours": "4 Sc at 2.08 to 2.16 Å", "Bader_charge_e": -1.38}]}], "structure_in_r²SCAN": {"shape": "One F lies on a 4-fold site of O, with 3 Sc at 2.15 to 2.28 Å, 1 Zr at 2.62 Å and 4 O at 2.68 to 2.77 Å. One Zr lies 0.41 Å from a 6-fold site of Sc, with 5 O at 2.06 to 2.25 Å and 1 F at 2.62 Å. Those two atoms are 2.62 Å apart. The site of Sc that holds Zr is of kind 2 of 2, which has 6 O at 2.08 to 2.16 Å in the perfect crystal.", "largest_force_eV_per_Å": 0.04, "triplet_above_the_closed_shell_at_this_structure_and_k_point_eV": 0.64, "nearest_and_most_shifted_atoms": {"columns": "atom, x, y and z (Å from the defect's middle), and initial-state shift (eV; F 1s, O 1s, Sc 2p and Zr 3d) from its own site in the perfect crystal, or for one of the defect's own atoms from its reference", "rows": ["F1 -0.939 0.453 -0.797 -1.08", "Zr2 0.939 -0.453 0.797 -1.52", "O3 -0.494 -1.819 1.349 -0.14", "O4 1.727 -1.830 -0.516 -0.03", "O5 2.343 0.625 1.850 -0.22", "O6 -0.409 0.756 1.893 -0.06", "Sc7 -1.825 -0.697 -2.378 -0.06", "O8 1.836 0.821 -0.824 -0.12", "Sc9 0.396 1.844 -1.978 -0.13", "Sc10 -1.650 2.020 0.701 -0.86", "O11 -0.371 0.512 -3.416 -0.13", "O12 -0.336 3.078 -0.532 -0.31", "O13 -2.696 -1.685 -0.804 -0.17", "O14 -3.054 0.873 -3.026 -0.21", "O15 -3.039 2.789 -0.868 -0.41", "O16 -3.131 0.561 1.473 -0.35", "Sc17 0.973 2.041 2.842 -1.04", "Sc18 3.002 -0.736 3.272 -0.89", "Sc19 3.218 1.873 0.483 -0.62", "Sc20 0.423 -2.981 2.885 -0.76", "Sc21 3.083 -3.027 0.615 -0.60", "O22 1.759 0.487 4.524 -0.63", "Sc23 0.572 4.556 0.655 -0.99"]}, "references": {"F_O(+1)": "One F lies on a 4-fold site of O, with 4 Sc at 2.18 to 2.31 Å and 5 O at 2.69 to 2.75 Å.", "Zr_Sc(+1)": "One Zr lies on a 6-fold site of Sc, with 6 O at 2.07 to 2.15 Å. The site of Sc that holds Zr is of kind 2 of 2, which has 6 O at 2.08 to 2.16 Å in the perfect crystal."}, "primitive_cell_Å": ["4.9169 4.9169 4.9169", "4.9169 -4.9169 -4.9169", "-4.9169 4.9169 -4.9169"], "supercell_matrix": [[1, 2, 1], [-2, -1, -1], [-1, 0, 1]], "nearest_image_Å": 13.9}, "run_times": ["r²SCAN relaxation in VASP, with core levels and a triplet's single point, 3 runs (160 atoms): 628 to 1,724 s each on 16 vCPUs (AMD EPYC).", "r²SCAN relaxation of the perfect cell in VASP, with core levels (160 atoms): 527 s on 16 vCPUs (AMD EPYC).", "r²SCAN single point in VASP, and its Bader charges in critic2, 4 runs (160 atoms): 238 to 508 s each on 16 vCPUs (AMD EPYC, Intel Xeon).", "r²SCAN single points without a core hole and with each, in VASP, from a semilocal warm-up, 4 runs (160 atoms): 513 to 4,099 s each on 16 vCPUs (AMD EPYC, Intel Xeon).", "HSE06 single point without a core hole, in VASP, from a semilocal warm-up, 3 runs (160 atoms): 1,205 to 2,168 s each on 16 vCPUs (AMD EPYC, Intel Xeon).", "HSE06 single point with a core hole, in VASP, from a semilocal warm-up, 4 runs (160 atoms): 1,751 to 2,014 s each on 16 vCPUs (AMD EPYC, Intel Xeon).", "PBEsol single points without a core hole and with each, in VASP, from a semilocal warm-up, 3 runs (160 atoms): 275 to 888 s each on 16 vCPUs (AMD EPYC, Intel Xeon).", "PBEsol single point without a core hole, in VASP, from a semilocal warm-up (160 atoms): 157 s on 16 vCPUs (AMD EPYC)."]}